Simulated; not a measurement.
{"formula": "NbFeRuAl", "space_group": "F-43m", "property": "refractive index and optical absorption", "method": {"name": "r²SCAN by independent particles, moved to HSE06's gap, without excitons, local fields, phonons or spin–orbit coupling", "program": "dft", "known_error": "In our test on pyrite, in which so large a shift was set by d levels, this method put the edge of absorption over 1 eV too high."}, "notes": ["The onsets share the error of HSE06's gap. In our tests on eight compounds of Cr, Fe, Co or Ni without moments, HSE06's gap was always wider than the measured one, by 0.5 to 2.3 eV, about as much as it lay above plain r²SCAN's.", "The remaining notes are on the crystal's structure and ground state.", "r²SCAN puts the magnetic metals Cr, Fe and Co too low in energy beside many of their compounds, so one that has been made can seem unstable, most of all where that element is among its competing phases.", "In an intermetallic compound, boride, carbide or silicide of a transition metal, the gap in r²SCAN can be too wide as well as too narrow."], "caution": "Some of these results are doubtful; see the notes after them.", "structure": {"cell": {"a": 6.032}, "sites": [["Nb", "4a", 0, 0, 0], ["Fe", "4c", 0.25, 0.25, 0.25], ["Ru", "4d", 0.75, 0.75, 0.75], ["Al", "4b", 0.5, 0.5, 0.5]], "relaxed_in": "r²SCAN", "starting_structure": "a calculated one from the Open Quantum Materials Database"}, "values": {"refractive_index_at_long_wavelengths": 5.17, "electronic_permittivity": 26.7, "refractive_index_at_589_nm": 5.69, "abbe_number": null, "onset_of_direct_absorption_at_1_per_μm_eV": 0.79, "onset_above_band_gap_eV": 0.02, "onset_of_direct_absorption_at_10_per_μm_eV": 1.34, "direct_absorption_at_589_nm_per_μm": 34, "efficiency_of_an_ideal_solar_cell_0.5_μm_thick_by_direct_absorption_percent": 24.4}, "ground_state": {"method": "r²SCAN", "program": "dft", "energy_above_hull_meV_per_atom": 36, "magnetic_order": "none"}, "notes_on_the_results": {"notes": ["The shift to HSE06's gap, of 0.52 eV, is probably set by d or f levels. It would then be false for the other transitions, and this spectrum far from the real one.", "Every transition is moved up by 0.52 eV, which makes the least direct gap 0.77 eV, as in HSE06. That is also its band gap.", "The transition across r²SCAN's least direct gap, at X, is weak: its Kane energy 2|p|²/m is 0.78 eV, as a mean over polarisations. That is summed over the 2 transitions within about 0.03 eV of the lowest. The first transition at that point whose mean Kane energy is 1 eV or more lies 0.47 eV higher.", "Up to 8 eV, the mean ε₂, smoothed, has a peak of 45 at 3.1 eV.", "Light of 589 nm lies above the direct gap, so the index there is the real part of a complex one, which we haven't tested and which can change fast with the wavelength. The index rises by 0.3398 from 656 to 486 nm, for an Abbe number of 13.8, which doesn't count, since the crystal absorbs at or near those wavelengths.", "Sunlight (AM1.5G) offers 56.2 mA/cm² above the band gap of 0.77 eV, of which a film 500 nm thick on a mirror, with no reflection at its front, absorbs 54.0. With only the radiative loss of a perfect absorber with that gap, a film's efficiency would be 24.4%. That is as uncertain as the absorption near the edge.", "The shift exceeds the gap that it corrects, so the strength of the absorption near the edge is uncertain."]}, "run_times": {"this_property": ["HSE06 single point with band energies, 2 runs (4 atoms, 7×7×7 k-mesh): 37 s (bands at 3 k-points) and 54 s (bands at 1 k-point) on 16 vCPUs.", "r²SCAN single point with independent-particle optics, 2 runs (4 atoms, 8×8×8 k-mesh): 8 s (1 k-point for the optics, 21 empty bands) and 18 s (28 empty bands) on 4 vCPUs (Intel Xeon).", "Together these used 26 vCPU-minutes."]}}